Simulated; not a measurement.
{"formula": "Cs3Ge2Br9", "space_group": "P3m1", "property": "refractive index and optical absorption", "method": {"name": "r²SCAN+rVV10 by independent particles, moved to HSE06's gap, without excitons, local fields, phonons or spin–orbit coupling", "program": "dft", "known_error": "In our tests on 54 crystals with direct gaps over 1.2 eV, it missed the refractive index measured below the gap by 3% on average, while Abbe numbers were about a quarter too high, and absorption near the edge was often only half the measured."}, "notes": ["The onsets share the error of HSE06's gap. In our tests on 31 oxides and halides of Zn, Cd, Ga, In, Ge, Sn or Sb, HSE06's gap was nearly always narrower than the measured one, by 0.55 eV on average."], "caution": "Some of these results are doubtful; see the notes after them.", "structure": {"cell": {"a": 7.578, "c": 9.405}, "sites": [["Cs", "1a", 0, 0, 0], ["Cs", "1b", "1/3", "2/3", 0.3316], ["Cs", "1c", "2/3", "1/3", 0.6627], ["Ge", "1a", 0, 0, 0.4633], ["Ge", "1b", "1/3", "2/3", 0.8417], ["Br", "3d", 0.1765, 0.8235, 0.6826], ["Br", "3d", 0.4901, 0.5099, 0.9903], ["Br", "3d", 0.8366, 0.1634, 0.3287]], "relaxed_in": "r²SCAN+rVV10", "starting_structure": "a guess, made by putting other elements into another crystal's structure, and relaxing or resizing it with learned potentials"}, "values": {"refractive_index_at_long_wavelengths": 2.24, "electronic_permittivity": 5.02, "refractive_index_at_589_nm": 1.47, "refractive_index_at_589_nm_by_polarisation": {"across c": 1.57, "along c": 1.31}, "birefringence_at_long_wavelengths": 0.011, "birefringence_at_589_nm": 0.258, "abbe_number": null, "onset_of_direct_absorption_at_1_per_μm_eV": 1.5, "onset_above_band_gap_eV": 0.32, "onset_of_direct_absorption_at_10_per_μm_eV": 1.51, "direct_absorption_at_589_nm_per_μm": 5.7, "efficiency_of_an_ideal_solar_cell_0.5_μm_thick_by_direct_absorption_percent": 22.6}, "ground_state": {"method": "r²SCAN+rVV10", "program": "dft", "energy_above_hull_meV_per_atom": 0, "magnetic_order": "none"}, "notes_on_the_results": {"notes": ["Every transition is moved up by 0.40 eV, which makes the least direct gap 1.50 eV, as in HSE06. The band gap in HSE06 is 1.17 eV, and without phonons nothing is absorbed between the two.", "The transition across r²SCAN+rVV10's least direct gap, at K, is weak: its Kane energy 2|p|²/m is 0.83 eV, as a mean over polarisations (1.2 across c and 0.00 along c). The first transition at that point whose mean Kane energy is 1 eV or more lies 2.74 eV higher. But absorption is strong just above that gap, so the transition across the least direct gap doesn't describe the edge.", "Up to 8 eV, the mean ε₂, smoothed by 0.1 eV, has peaks of 6.8 at 1.6 eV, 1.3 at 3.0 eV, 3.1 at 5.0 eV and 4.0 at 6.0 eV.", "Light of 589 nm lies above the direct gap, so the index there is the real part of a complex one, which we haven't tested and which can change fast with the wavelength. The mean index rises by 0.6361 from 656 to 486 nm, for an Abbe number of 0.7, which doesn't count, since the crystal absorbs at or near those wavelengths.", "Sunlight (AM1.5G) offers 41.2 mA/cm² above the band gap of 1.17 eV, of which a film 500 nm thick on a mirror, with no reflection at its front, absorbs 28.2 by direct transitions. With only the radiative loss of a perfect absorber with that gap, a film's efficiency would be 22.6%. With so indirect a gap a real film also absorbs with a phonon's help, as silicon does, and could be far more efficient.", "The remaining notes are on the crystal's structure and ground state.", "At its size, the gap in r²SCAN+rVV10 is typically 20 to 40% too narrow, by our tests, and can be under half the real one."]}, "run_times": {"this_property": ["HSE06 single point with band energies (14 atoms, 36 k-points, bands at 3 k-points): 68 s on 16 vCPUs (Intel Xeon).", "r²SCAN+rVV10 single point with independent-particle optics (14 atoms, 100 k-points, 140 bands, k·p interpolation between the k-points): 2.6 min on 4 vCPUs (Intel Xeon).", "r²SCAN+rVV10 single point with independent-particle optics (14 atoms, 100 k-points, 1 k-point for the optics, 24 empty bands): 93 s on 4 vCPUs (Intel Xeon).", "Together these used 35 vCPU-minutes."]}}